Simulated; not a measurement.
{"formula": "Pd4Cu3In", "space_group": "P4/mmm", "property": "electric field gradients and quadrupole couplings", "method": {"name": "r²SCAN", "program": "our DFT code", "known_error": "In our tests on 74 crystals, 83 quadrupole couplings of various elements lay typically 10% from the measured ones, and within 25% four times in five, though small ones can be far off."}, "notes": ["The gradients are for atoms at rest. Vzz is the tensor's principal value of largest size. A coupling is the size of eQVzz/h, for the isotope's tabulated quadrupole moment Q (Stone, IAEA, INDC(NDS)-0833, 2021). A site's number counts its element's sites in the structure's order.", "Spin–orbit coupling is left out, which can move the gradients at and beside In. In our tests it moved some heavy elements' by next to nothing, and Bi's in Bi₂Se₃ by over half.", "The gradient at Pd is what is left of large parts that cancel. In our repeats of gradients over 0.3 × 10²¹ V/m² that passed our other checks, our DFT code's and VASP's sizes differed by over a quarter at 3 of 36 sites of Pd and 12 of 55 of Pt."], "caution": "Some of these results are doubtful; see the notes after them.", "structure": {"cell": {"a": 4.22, "c": 6.381}, "sites": [["Pd", "4i", 0, 0.5, 0.2369], ["Cu", "1a", 0, 0, 0], ["Cu", "1b", 0, 0, 0.5], ["Cu", "1c", 0.5, 0.5, 0], ["In", "1d", 0.5, 0.5, 0.5]], "relaxed_in": "r²SCAN", "starting_structure": "a calculated one from the Alexandria database"}, "values": {"sites": {"Pd": {"Vzz_1e21_V_per_m2": -2.56, "asymmetry": 0.52, "isotope": "105Pd", "quadrupole_coupling_size_MHz": 40.9, "highest_NQR_line_MHz": 11.7}, "Cu1": {"Vzz_1e21_V_per_m2": 0.19, "asymmetry": 0.0, "Vzz_axis": "along c", "isotope": "63Cu", "quadrupole_coupling_size_MHz": 1.04, "highest_NQR_line_MHz": 0.518}, "Cu2": {"Vzz_1e21_V_per_m2": -1.35, "asymmetry": 0.0, "Vzz_axis": "along c", "isotope": "63Cu", "quadrupole_coupling_size_MHz": 7.19, "highest_NQR_line_MHz": 3.59}, "Cu3": {"Vzz_1e21_V_per_m2": 0.67, "asymmetry": 0.0, "Vzz_axis": "along c", "isotope": "63Cu", "quadrupole_coupling_size_MHz": 3.55, "highest_NQR_line_MHz": 1.78}, "In": {"Vzz_1e21_V_per_m2": -1.9, "asymmetry": 0.0, "isotope": "115In", "quadrupole_coupling_size_MHz": 35.4, "highest_NQR_line_MHz": 5.9}}}, "ground_state": {"method": "r²SCAN", "program": "our DFT code", "energy_above_hull_meV_per_atom": 3, "magnetic_order": "none"}, "notes_on_the_results": {"notes": ["By Löwdin's projections, Cu1's d orbitals hold 9.78 electrons, and dxy + dx²−y² − (dxz + dyz)/2 − dz² is 0.00, with z along the axis of Vzz; Cu2's d orbitals hold 9.79 electrons, and dxy + dx²−y² − (dxz + dyz)/2 − dz² is −0.01, with z along the axis of Vzz; Cu3's d orbitals hold 9.78 electrons, and dxy + dx²−y² − (dxz + dyz)/2 − dz² is +0.01, with z along the axis of Vzz. These counts move charge from anions to cations, so they compare only between sites with like neighbours, and to about 0.03 electron. A positive imbalance makes Vzz more positive, but uneven p orbitals, which aren't counted, often outweigh it.", "At Pd and In, a coarser mesh of k-points may change the gradient by up to a quarter, or by 0.04 × 10²¹ V/m² where it is small."]}, "run_times": {"this_property": ["Our DFT code, r²SCAN single point with electric field gradients (8 atoms, 3,528 k-points): 22 s on 16 vCPUs (AMD EPYC).", "Our DFT code, r²SCAN single point with electric field gradients (8 atoms, 1,620 k-points): 34 s on 4 vCPUs (AMD EPYC).", "Our DFT code, r²SCAN single point (8 atoms, 720 k-points): 30 s on 4 vCPUs (AMD EPYC).", "Together these used 10 vCPU-minutes."]}}